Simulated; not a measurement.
{"formula": "Eu2P3O10", "space_group": "Cm", "property": "magnetic ground state among collinear orders", "method": {"name": "r²SCAN", "program": "dft", "known_error": "On compounds whose moments are Eu's in our tests, it told rightly whether a magnet has a net moment or is an antiferromagnet in 40 of 65, gave a net moment to 25 of the 51 antiferromagnets, and gave moments to all 6 that have no magnetic order. Its competing phases and elements may have used any of our builds. Put on one zero, their energies agreed within 0.13 meV per atom in nine of ten, but about one magnetic run in fifty ended in another state."}, "notes": ["The moments are spins alone, and a site's is that within a sphere whose radius is about 0.4 of its atom's shortest bond.", "The polarisation is averaged over about 0.1 eV.", "r²SCAN can make the volume of a compound of divalent Eu 5% too small. It also binds trivalent Eu too weakly, by about 0.6 eV for each Eu atom beyond its usual error, in our test against measurement.", "r²SCAN can choose the wrong magnetic order in a metal."], "caution": "Some of these results are doubtful; see the notes after them.", "structure": {"cell": {"a": 5.479, "b": 14.542, "c": 4.806, "beta": 99.01}, "sites": [["Eu", "4b", 0, 0.1459, 0], ["P", "2a", 0.4458, 0, 0.7754], ["P", "4b", 0.0754, 0.3372, 0.4768], ["O", "2a", 0.2477, 0, 0.9611], ["O", "2a", 0.7118, 0, 0.9067], ["O", "4b", 0.138, 0.2753, 0.7321], ["O", "4b", 0.3078, 0.3847, 0.4202], ["O", "4b", 0.3848, 0.0854, 0.5714], ["O", "4b", 0.4123, 0.204, 0.224]], "relaxed_in": "r²SCAN", "starting_structure": "a guess, made by putting other elements into another crystal's structure, and relaxing or resizing it with learned potentials"}, "values": {"magnetic_order": "ferromagnetic", "kind_of_order_is_decided_in_this_method": false, "net_moment_μB_per_formula_unit": 13.0, "magnetisation_T": 0.8, "site_moments_μB": {"Eu": 6.37}, "spin_polarisation_at_fermi_level_percent": 100, "whole_band_gap_of_the_insulating_spin_eV": 6.24, "list_of_orders": [{"order": "parallel spins", "energy_meV_per_magnetic_atom": 0}, {"order": "spins opposed in none of the Eu–Eu pairs at 4.08 Å, all at 4.24 Å and none at 4.81 Å", "energy_meV_per_magnetic_atom": 0.1}, {"order": "spins opposed in all of the Eu–Eu pairs at 4.08 Å, none at 4.24 Å and none at 4.81 Å", "energy_meV_per_magnetic_atom": 0.4}, {"order": "spins opposed in half of the Eu–Eu pairs at 4.08 Å, none at 4.24 Å and none at 4.81 Å", "energy_meV_per_magnetic_atom": 0.4}]}, "ground_state": {"method": "r²SCAN", "program": "dft", "energy_above_hull_meV_per_atom": 0}, "notes_on_the_results": {"notes": ["By their coarse meshes of k-points, the list's energies can be several meV off.", "Its Eu has a moment of about 6 μB, which marks it as trivalent, or nearly so. The real trivalent ion has no moment in its ground state, since its orbital moment, which is left out here, cancels its spin. r²SCAN also puts its one empty majority-spin 4f level at or just above the Fermi level, which closes any real gap or makes it far too narrow.", "The magnetic order is undecided, since the lowest states are too close to rank with confidence. One of them has opposed spins and no net moment, and the values are for another.", "This is the lowest state found from 12 collinear starts. The list's distances and energies, per Eu, are from rougher runs with fewer k-points, on the structure relaxed from parallel spins. With the full k-points, and relaxed only where that promised a gain, the best other state lies 0.1 meV per Eu higher. The list leaves out further states, from +0.4 up.", "It is a half-metal, with its gap in the minority spin. r²SCAN puts europium's filled 4f states too high, which often closes a gap, and then makes its magnetic order and spin polarisation unreliable. In that functional the crystal's electrons nearly fill whole bands, so the real one may well be a semiconductor."]}}